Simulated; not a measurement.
{"formula": "ErCuS2", "space_group": "Pnma", "property": "Bader charges", "method": {"name": "r²SCAN, with Bader's analysis of the density", "program": "our DFT code", "known_error": "In our tests on ten compounds of lanthanides with 4f in the core, our DFT code's charge on the lanthanide was 0.03 to 0.08 e higher than VASP's, and no other element's differed by more."}, "notes": ["A Bader charge is not an oxidation state: in a salt it's usually smaller, and in an alloy it also counts how the atoms share the space.", "Our own script averages the atoms' charges, and gives any maximum of the density on a bond between two like atoms of a non-metal or metalloid to those atoms.", "The remaining notes are on the crystal's structure and ground state.", "Er is calculated as trivalent, with its 4f electrons held in the core, so their moment and levels are left out. Its PAW file is pslibrary's, regenerated with an added f projector that was set by agreement with VASP.", "r²SCAN puts Cu's and Ag's filled d levels too high, so such a compound's gap is typically 0.6 to 1.1 eV too narrow, and can close."], "structure": {"cell": {"a": 13.278, "b": 3.911, "c": 6.214}, "sites": [["Er", "4c", 0.1341, 0.25, 0.0003], ["Cu", "4c", 0.4556, 0.25, 0.1215], ["S", "4c", 0.2956, 0.25, 0.2595], ["S", "4c", 0.4603, 0.25, 0.744]], "relaxed_in": "r²SCAN", "starting_structure": "a measured one from the Crystallography Open Database"}, "values": {"mean_charges_e": {"Er": 1.96, "Cu": 0.49, "S": -1.22}, "mean_basin_volumes_Å3": {"Er": 14.7, "Cu": 13.3, "S": 26.4}}, "ground_state": {"method": "r²SCAN", "program": "our DFT code", "energy_above_hull_meV_per_atom": 0, "magnetic_order_without_4f_moments": "none"}, "run_times": {"this_property": ["Our DFT code, r²SCAN single point with Bader charges (16 atoms, 112 k-points): 42 s on 4 vCPUs (AMD EPYC)."]}}